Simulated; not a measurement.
{"formula": "Sr5PdAu2", "space_group": "I4/mcm", "property": "relaxed structure and formation energy", "method": {"name": "r²SCAN", "program": "dft", "known_error": "On alloys and other crystals with few anions or none in our tests, it missed measured formation enthalpies by 0.05 eV per atom and volumes by 1.5% on average. Its competing phases and elements may have used any of our builds. Put on one zero, their energies agreed within 0.13 meV per atom in nine of ten, but about one magnetic run in fifty ended in another state."}, "notes": ["A learned potential took the relaxation's first steps, and DFT finished it. No distortion of lower symmetry was looked for, except any that an order of spins or orbitals brings, so the crystal may be unstable against one.", "The values with spin–orbit coupling rest on a further run, with no atom moved. All the others leave it out.", "The hull is built from a list of measured and predicted phases of these elements, in the same method. Most of those were relaxed by a learned potential and then loosely by DFT, which in a few left the potential's cell as it was.", "In our tests the cohesive energies of 22 transition metals missed by 0.4 eV per atom on average, and a compound carries its elements' errors in proportion.", "The states at the Fermi level are averaged over about 0.1 eV.", "A label such as Sr1 counts that element's sites, in the structure's order.", "The formation energy is relative to fcc Sr (ferromagnetic in r²SCAN, unlike the real metal; the moments lower that metal by about 8 meV per Sr atom), fcc Pd (ferromagnetic in r²SCAN, unlike the real metal; the moments lower that metal by about 10 meV per Pd atom) and fcc Au.", "Our list of phases has no other structure of this formula, so none was compared."], "structure": {"cell": {"a": 8.181, "c": 15.685}, "sites": [["Sr", "4c", 0, 0, 0], ["Sr", "16l", 0.1742, 0.6742, 0.1439], ["Pd", "4a", 0, 0, 0.25], ["Au", "8h", 0.3768, 0.8768, 0]], "relaxed_in": "r²SCAN", "before_relaxation": {"source": "a calculated one from the Alexandria database", "space_group": "I4/mcm", "cell": {"a": 8.243, "c": 15.667}, "sites": [["Sr", "4c", 0, 0, 0], ["Sr", "16l", 0.1728, 0.6728, 0.1443], ["Pd", "4a", 0, 0, 0.25], ["Au", "8h", 0.3747, 0.8747, 0]]}}, "values": {"formation_energy_eV_per_atom": -0.574, "energy_above_hull_meV_per_atom": 32, "cohesive_energy_eV_per_atom": 3.06, "band_gap_eV": 0.0, "states_at_fermi_level_per_eV_per_atom": 0.63, "unenhanced_sommerfeld_coefficient_mJ_per_K2_per_mol_of_atoms": 1.47, "density_g_per_cm3": 5.94, "volume_Å3_per_atom": 32.81, "magnetic_order": "none", "formation_energy_with_spin_orbit_eV_per_atom": -0.577, "band_gap_with_spin_orbit_eV": 0.0, "states_at_fermi_level_with_spin_orbit_per_eV_per_atom": 0.63, "dimensions_of_bonding": 3, "is_polar": false, "nearest_neighbours_Å": {"Au–Au": 2.85, "Sr–Au": 3.24, "Sr–Pd": 3.45}, "neighbours": {"Sr1": "4 Au at 3.24 Å, 8 Sr at 3.77 Å and 2 Pd at 3.92 Å", "Sr2": "3 Au (1 at 3.25 and 2 at 3.35 Å), 2 Pd at 3.45 Å and 4 Sr (1 at 3.76, 2 at 3.77 and 1 at 4.03 Å)", "Pd": "10 Sr (8 at 3.45 and 2 at 3.92 Å)", "Au": "1 Au at 2.85 Å and 8 Sr (2 at 3.24, 2 at 3.25 and 4 at 3.35 Å)"}, "lowest_mixture_of_other_formulas": [{"formula": "Sr3Au2", "space_group": "R-3", "share_of_atoms": 0.625, "formation_energy_eV_per_atom": -0.693, "structure_is_from": "the Materials Project"}, {"formula": "Sr7Pd3", "space_group": "Pnma", "share_of_atoms": 0.25, "formation_energy_eV_per_atom": -0.425, "structure_is_by_analogy": true}, {"formula": "Sr3Pd2", "space_group": "R-3", "share_of_atoms": 0.125, "formation_energy_eV_per_atom": -0.538, "structure_is_by_analogy": true}], "energy_above_that_mixture_meV_per_atom": 32}, "notes_on_the_results": {"notes": ["The relaxed crystal is itself among the listed phases, one from Alexandria.", "No lower state came from starting with parallel or opposed spins."]}, "run_times": {"relaxation_and_ground_state": ["The learned potential PET-MAD, first guess at the structure, which DFT may not use (16 atoms): 10 s on 4 vCPUs (Intel Xeon).", "r²SCAN single point, 7 runs (16 atoms): from 10 s (75 k-points, light settings) to 36 s (75 k-points, spin-polarised, light settings) on 4 vCPUs (AMD EPYC), summing to 2.5 min.", "r²SCAN single point, 5 runs: from 10 s (16 atoms, 200 k-points) to 1.8 min (32 atoms, 36 k-points, spin-polarised, light settings) on 16 vCPUs, summing to 3.0 min.", "r²SCAN relaxation (16 atoms, 75 k-points, 4 steps): 9 s on 16 vCPUs (AMD EPYC).", "r²SCAN single point with band energies (16 atoms, 5×5×5 k-mesh, bands at 61 k-points): 18 s on 16 vCPUs (AMD EPYC).", "r²SCAN single point with density of states (16 atoms, 75 k-points, 600-point k-mesh for the density of states): 12 s on 16 vCPUs (AMD EPYC).", "r²SCAN+SOC single point with density of states (16 atoms, 75 k-points, 600-point k-mesh for the density of states): 62 s on 16 vCPUs (AMD EPYC).", "Together these used 85 vCPU-minutes."]}}